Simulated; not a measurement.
{"formula": "NdMn2Si2", "space_group": "I4/mmm", "property": "orbital make-up of the electronic states", "method": {"name": "r²SCAN, with Löwdin's projections of the states", "program": "our DFT code", "known_error": "In our tests on 61 crystals, our DFT code and VASP agreed within 0.05 eV on a centre and 1 point on a share nine times in ten, but another choice of orbitals often changes a share by 10 to 60% of itself, and typically moves a centre by 0.1 eV, or by 0.3 for an early metal's d and 0.7 for a metal's p."}, "notes": ["Our DFT code projects the states on free atoms' orbitals, made orthogonal by Löwdin's method, and our own script averages over energy, so counts and shares are approximate.", "A shell's centre is the mean energy of the middle 80% of its filled states, over all its element's atoms, and its marks are the means around their 10% and 90% points. Its count includes its share of the bonds, so a formally empty shell has one too.", "Energies are from the Fermi level, and states are counted down to −12 eV, or −17 for Nd 5d and Si 3p. A shell may have gaps between its marks, so its centre is a mean and needn't be a level. Weight in a distant band can pull a mark far out, and the centre too.", "Densities of states are of both spins, and are converged to about 5%, except beside narrow peaks and in dips. Those at the Fermi level are averaged over about 0.1 eV, so beside a steep edge they take in its tail.", "The rest of the states lies in shells that aren't named, such as most elements' outer s, or in no orbital, as between the atoms. Most metals' empty p shells aren't projected on, so their neighbours' counts and shares take in part of that weight.", "The d shell of Nd is wide enough to take in part of the neighbours' states, so its weight in the filled states and at the Fermi level can be too high.", "The remaining notes are on the crystal's structure and ground state.", "Nd is calculated as trivalent, with its 4f electrons held in the core, so their moment and levels are left out. Its PAW file is pslibrary's, regenerated with an added f projector that was set by agreement with VASP.", "r²SCAN can give a metal moments that are too large, or that the real one lacks, and can choose the wrong order.", "r²SCAN's large moments on Mn made several metals' volumes over 5% too large in our tests."], "structure": {"cell": {"a": 4.123, "c": 10.457}, "sites": [["Nd", "2a", 0, 0, 0], ["Mn", "4d", 0, 0.5, 0.25], ["Si", "4e", 0, 0, 0.3826]], "relaxed_in": "r²SCAN", "starting_structure": "a measured one from the Crystallography Open Database"}, "values": {"filled_shells": {"Nd 5d": {"electrons_per_atom": 2.4, "centre_eV": -2.93, "lower_mark_eV": -7.7, "upper_mark_eV": -0.7}, "Mn 3d": {"electrons_per_atom": 5.6, "centre_eV": -3.17, "lower_mark_eV": -4.5, "upper_mark_eV": -1.1}, "Si 3p": {"electrons_per_atom": 3.2, "centre_eV": -3.34, "lower_mark_eV": -5.9, "upper_mark_eV": -1.3}}, "states_at_the_fermi_level_per_eV_per_atom": 0.63, "mean_states_per_eV_per_atom_in_ranges_from_the_fermi_level": {"−1.5 to 0 eV": 0.39, "−0.3 to 0 eV": 0.57, "0 to 0.3 eV": 0.66, "0 to 1.5 eV": 0.86}, "shares_at_the_fermi_level_percent": {"Mn 3d": 56, "Nd 5d": 16, "Si 3p": 15, "the rest": 12}, "states_at_the_fermi_level_per_eV_per_atom_of_its_element": {"Nd 5d": 0.52, "Mn 3d": 0.89, "Si 3p": 0.24}}, "ground_state": {"method": "r²SCAN", "program": "our DFT code", "energy_above_hull_meV_per_atom": 0, "magnetic_order_without_4f_moments": "antiferromagnetic"}, "notes_on_the_results": {"notes": ["Within 1.5 eV of the Fermi level the density of states, per eV and atom and averaged over about 0.1 eV, is highest (1.44) at +1.35 eV. Within 1.5 eV of the Fermi level it is lowest (0.23) at −0.80 eV."]}, "run_times": {"this_property": ["Our DFT code, r²SCAN single point with density of states (5 atoms, 9×9×9 k-mesh, 17×17×17 k-mesh for the density of states, spin-polarised): 29 s on 16 vCPUs (AMD EPYC)."]}}